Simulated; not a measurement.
{"formula": "HfMoSi", "space_group": "Pnma", "property": "surface energy and work function", "of": {"face": "(1 0 0)", "termination": "Si, with Mo at 0.76 Å beneath it as cut"}, "method": {"name": "r²SCAN on a slab", "program": "dft", "known_error": "In our r²SCAN tests, work functions were 0.2 eV too low on average and up to 0.7 (37 faces of 16 crystals), and five elements' mean surface energies within 21% of measurement; compounds' are untested."}, "notes": ["The surface stress is rough: in our test on one face of a metal, it went from 0.8 to 1.9 N/m with the mesh and the thickness.", "The cut parts a slightly buckled plane of atoms, and a face that ends in the whole plane can have very different values.", "The cut breaks 21.1 Hf–Mo (2.96 to 3.41 Å), 21.1 Hf–Si (2.73 to 2.89 Å) and 7.0 Mo–Si (2.60 Å) bonds per nm², for the two new faces together.", "The slab is bare and stoichiometric. A learned potential (PET-OMat) chose its cut and starting positions, from which r²SCAN relaxed it. A reconstruction may have been missed, and no other thickness was tried.", "The values leave out spin–orbit coupling."], "structure": {"cell": {"a": 6.928, "b": 3.486, "c": 8.174}, "sites": [["Hf", "4c", 0.044, 0.25, 0.1674], ["Mo", "4c", 0.1338, 0.25, 0.5625], ["Si", "4c", 0.2565, 0.25, 0.8631]], "relaxed_in": "r²SCAN", "starting_structure": "a calculated one from the Materials Project", "slab": {"atoms": 24, "thickness_A": 13.9, "surface_cell": {"a": 3.49, "b": 8.17, "gamma": 90.0}}}, "values": {"surface_energy_J_per_m2": 2.86, "work_function_eV": 4.69, "tensile_surface_stress_averaged_over_directions_N_per_m": 2.9, "outer_atoms_move_out_from_slab_middle_A": {"Si": -0.06}}, "ground_state": {"method": "r²SCAN", "program": "dft", "energy_above_hull_meV_per_atom": 0, "magnetic_order": "none"}, "run_times": {"this_property": ["The learned potential PET-OMat, first guess at the structure, which DFT may not use (12 atoms): 13 s on 4 vCPUs (AMD EPYC).", "The learned potential PET-OMat, screening and relaxations of candidate slabs, 4 runs (at most 112 atoms): from 37 s (1 face) to 2.4 min (14 faces) on 16 vCPUs, summing to 4.5 min.", "r²SCAN relaxation in a fixed cell (24 atoms, 44 k-points, cell with vacuum, 6 steps): 4 s on one H100 GPU.", "r²SCAN single point, 4 runs: from 18 s (12 atoms, 1,120 k-points) to 47 s (24 atoms, 112 k-points, cell with vacuum) on 16 vCPUs (AMD EPYC), summing to 2.4 min.", "r²SCAN single point, 2 runs (12 atoms): 78 s (1,024 k-points) and 1.9 min (1,248 k-points) on 4 vCPUs (AMD EPYC).", "r²SCAN relaxation in a fixed cell, 2 runs (24 atoms, cell with vacuum): 38 s (55 k-points, 6 steps) and 44 s (66 k-points, 7 steps) on 16 vCPUs (AMD EPYC).", "Together these used 2.4 vCPU-hours and 4 s of an H100.", "These runs were for 3 cuts of its faces together."]}}